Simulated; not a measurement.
{"material": "amorphous Al₄₄Si₂₆B₁₈Mg₁₂ oxynitride with 8% N", "nominal_atomic_percent": {"Al": 17.53, "B": 7.17, "Mg": 4.78, "N": 4.81, "O": 55.34, "Si": 10.36}, "how_its_cells_were_made": "The learned potential PET-MAD-S 1.6 cooled 6 melts of about 100 atoms (starting temperature 4000 to 4400 K) at 110 to 120 K/ps, with its pressure corrected to DFT's, to 45% of their starting temperature, and then to 300 K in a few ps. VASP, in r²SCAN+rVV10 without spin, then relaxed each glass's atoms and volume at 0 K. Springs kept the hot anions from pairing. So fast a quench leaves more disorder than a real glass has, and the composition may really crystallise or unmix.", "caution": "Some of these results are doubtful; see the notes after them.", "cell": "Number 6 of 6. One cell's values scatter about the glass's.", "atoms_in_the_cell": {"Al": 18, "B": 7, "Mg": 5, "N": 5, "O": 55, "Si": 10}, "structure": {"method": "A learned potential's quench, last relaxed in r²SCAN+rVV10 by our DFT code.", "cubic_cell_side_angstrom": 10.843, "positions_angstrom": {"Al": [[2.75, 5.06, 9.96], [1.11, 9.42, 1.71], [8.55, 7.98, 10.58], [7.34, 4.29, 1.93], [1.43, 6.04, 1.79], [4.47, 1.45, 4.51], [2.02, 7.99, 10.07], [7.67, 3.01, 9.86], [2.24, 6.72, 7.32], [5.71, 2.02, 6.69], [2.07, 3.84, 6.98], [8.86, 7.33, 2.57], [3.96, 0.15, 7.29], [9.29, 10.82, 1.88], [8.17, 9.24, 8.21], [4.66, 8.2, 3.16], [4.06, 9.99, 0.66], [0.21, 5.58, 5.1]], "B": [[7.44, 4.15, 7.48], [8.86, 2.42, 1.64], [10.29, 9.15, 4.06], [5.47, 4.68, 0.04], [8.54, 4.82, 3.82], [2.69, 0.87, 2.43], [4.08, 4.14, 4.64]], "Mg": [[10.07, 3.13, 7.04], [7.92, 1.97, 4.47], [7.65, 8.52, 4.9], [4.71, 5.19, 7.4], [5.22, 7.41, 10.1]], "N": [[5.64, 4.53, 1.48], [8.41, 3.29, 0.78], [2.64, 5.1, 8.17], [6.2, 3.68, 7.06], [5.15, 9.54, 2.05]], "O": [[1.83, 6.38, 0.03], [5.6, 8.13, 4.73], [2.46, 10.62, 1.51], [10.3, 0.43, 0.58], [3.98, 1.54, 6.21], [4.57, 5.32, 4.08], [7.3, 1.34, 9.8], [7.74, 3.7, 3.63], [0.48, 0.17, 6.46], [9.56, 7.47, 1.02], [9.58, 7.87, 4.07], [4.5, 6.88, 2.09], [6.69, 9.67, 9.05], [1.17, 2.4, 7.63], [0.78, 9.03, 4.48], [6.36, 4.15, 10.02], [9.05, 1.59, 2.63], [4.21, 9.57, 6.42], [3.22, 8.09, 4.35], [9.4, 10.12, 4.76], [3.89, 6.94, 6.61], [2.13, 2.09, 2.14], [0.63, 4.38, 1.63], [4.45, 5.5, 10.4], [1.28, 6.89, 5.77], [8.34, 7.34, 8.98], [10.43, 9.72, 2.63], [8.81, 10.5, 7.25], [2.47, 3.5, 10.73], [7.63, 8.1, 6.82], [9.33, 1.76, 5.78], [7.39, 8.27, 2.89], [8.3, 5.66, 2.71], [1.0, 6.13, 3.6], [9.41, 5.06, 4.77], [7.75, 10.3, 1.39], [5.87, 6.64, 8.36], [1.7, 7.89, 8.42], [4.93, 0.24, 10.5], [3.39, 4.18, 5.82], [3.4, 0.55, 3.5], [0.85, 9.22, 10.78], [9.28, 9.42, 9.75], [6.2, 1.32, 5.07], [0.13, 0.44, 8.99], [3.62, 8.58, 10.53], [7.91, 5.44, 7.14], [2.56, 0.16, 8.24], [1.7, 7.89, 2.33], [4.34, 3.05, 3.9], [5.47, 0.8, 8.0], [8.44, 3.45, 8.27], [6.86, 8.04, 0.37], [0.55, 4.32, 6.21], [2.94, 4.81, 2.09]], "Si": [[1.17, 0.79, 7.81], [4.48, 5.33, 2.44], [1.98, 3.53, 1.4], [1.59, 7.65, 4.18], [10.57, 10.32, 10.17], [9.74, 0.21, 6.09], [6.7, 9.11, 1.65], [7.36, 6.8, 7.8], [4.29, 8.18, 5.7], [6.14, 0.29, 9.44]]}}, "density": {"method": "The volume that VASP's r²SCAN+rVV10 gave after the learned potential's quench.", "known_error": "It was 4% from the measured density (root mean square) in 45 oxide glasses and dense films.", "g_per_cm3": 2.49}, "thermal_conductivity": {"method": "Calculated by the harmonic theory of Allen and Feldman, in r²SCAN+rVV10 without spin, by our plane-wave PAW DFT code. That relaxed the cell's atoms again at its volume, to 0.003 eV/Å, and found its force constants by perturbation theory, at 500 eV and Γ. They were interpolated to 4×4×4 wavevectors, with the long-ranged forces of the Born charges. A mode's diffusivity sums its couplings to the others by the heat flux, and we gave that sum's delta function a Gaussian's standard deviation of 1.5 meV, which is four spacings of the lower half of the modes. The modes have Bose–Einstein statistics, and the structure is frozen at every temperature. Anharmonicity, the long free paths of sound waves, any electrons' heat and a film's interfaces are left out.", "known_error": "It usually reads low, and it failed its check on films. For about 55 bulk oxide glasses at room temperature, it gave a median 0.8 of the measured value, and 0.65 to 1.1 for eight in ten. About a quarter of those were measured as diffusivities, which we multiplied by our own heat capacities. For 19 oxide and nitride films the median was 0.8 too, but that range was 0.5 to 1.6, and it predicted the changes between one laboratory's films no better than assuming none. In–Zn and In–Ga–Zn oxides read 0.45 to 0.75, and no oxide of Hf or Zr could be checked. Other temperatures are nearly unchecked, and the cold values can be much lower still, as Si₃N₄'s was at 100 K.", "at_300_k_w_per_m_k": 0.975, "along_x_y_and_z_at_300_k_w_per_m_k": [0.866, 0.97, 1.09], "by_temperature_w_per_m_k": {"100 K": 0.453, "150 K": 0.654, "200 K": 0.797, "250 K": 0.9, "300 K": 0.975, "400 K": 1.07, "500 K": 1.13, "600 K": 1.17}}, "dielectric_response": {"method": "Perturbation theory in r²SCAN+rVV10 by our DFT code, on a shifted 2×2×2 mesh, with the ions' part from the harmonic modes at Γ. One soft mode can dominate that part in a cell.", "known_error": "These weren't themselves checked against measurements. In 356 oxide cells both constants were a median 2% above those of a method in VASP, whose static constant erred by about 25% against measured oxides. That one was 1.6 to 1.8 times too high for five of nine films with much La or Zr, and only 0.4 to 0.6 of the four highest measured constants, those of Nb₂O₅, SrTa₂O₆, LaLuO₃ and a bismuth borate.", "electronic_dielectric_constant": 2.51, "static_dielectric_constant": 5.85, "mean_born_charges_e": {"Al": 2.61, "B": 2.05, "Mg": 2.06, "N": -1.9, "O": -1.7, "Si": 3.12}}, "notes_on_the_results": {"caution": ["In this cell, as last relaxed in r²SCAN+rVV10 by our DFT code, boron has only two neighbours within 2 Å at 1 of 7 sites. The learned potential's fast quench often leaves such atoms, which a real glass needn't have. In r²SCAN+rVV10, cells with them typically have a harmonic mode at 1,800 to 2,100 cm⁻¹, which cells without them lack."]}, "run_times": ["r²SCAN+rVV10 relaxation, perturbation theory with a field and Allen–Feldman sums in our DFT code (100 atoms): 344 s on 16 vCPUs (AMD EPYC)."]}